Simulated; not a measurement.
{"what": "Modifying a surface, as before an etch: added HF, on hydroxylated bixbyite Y₂O₃(111), with 3.1 bridging OH per nm²", "coverage": "2 HF molecules in the cell, which is 1.0 per nm², or 2 for each (1×1) cell of the unreconstructed face", "series": "The coverage changes, through 1, 2, 4, 6 and 8 in the cell.", "method": "Plane-wave PAW DFT in our DFT code, with a smooth cutoff centred on 570 eV, a Γ-centred 2×2 mesh, a dipole correction, and Gaussian smearing of 0.02 eV, extrapolated to zero. Slabs and gases were relaxed in r²SCAN+rVV10. RPBE, rev-vdW-DF2 and HSE06 are single points on the r²SCAN+rVV10 structures and lattice, and of those only rev-vdW-DF2 has dispersion. The cell keeps the untreated lattice, so a modified layer can be strained. Energies have no zero-point, thermal or spin–orbit terms, and none is a barrier. Each slab's energy had a search for lower electronic states, spin-polarised ones included (a lighter one in HSE06). Each gas is the lowest of a few shapes, in each functional's own lowest spin, which needn't be the measured ground state.", "starting_surface": "Y₄₈H₁₂O₇₈, over 194.0 Å². The slab was cut from the bulk crystal, with 3 trilayers, of which the lowest is held. Water was split on it, at places that were sought with the learned potential PET-MAD and ranked in r²SCAN+rVV10. Its back has the same ending, which is held too.", "search": "Basin hopping with short anneals, on the learned potentials PET-MAD-XS and PET-MAD-S (1.6), which have no spin, tried 4,939 structures, with the added atoms on the surface, in its bonds and beneath it. From the lowest, 200 more were tried on another learned potential. The lowest structures with other added elements were also tried here, first on a learned potential. The structure shown was missed by this coverage's own search, and made from the lowest with another element in the added one's place. The surface's own atoms could move, but none was added or lost. A structure didn't count if a molecule had come off (but for a hydride that hydrogen bonds hold), if two like added atoms had bonded, if one lay among the held atoms, or if it stood over 6 Å above the starting top. DFT calculated 21 of them and relaxed 18, with PET-MAD-S choosing the optimiser's steps. The lowest in this cell needn't be the real surface's form, nor one that it can reach.", "known_errors": "This surface's values haven't been checked against measurements. On elemental metals, r²SCAN+rVV10 overbound 14 measured adatoms by a mean 12% of their bonds (0.41 eV), and RPBE erred by 5%. Against nine measured enthalpies of reactions among main-group gases, the bare electronic energies were off by a mean 2% (0.16 eV) in r²SCAN+rVV10, 8% in RPBE, 5% in rev-vdW-DF2 and 2% in HSE06. Against four of tungsten's fluorides, which also lack spin–orbit coupling, r²SCAN+rVV10 overbound by a mean 7% (0.9 eV). Removal energies haven't been checked against measurements, and aren't etch rates. They can jump by several eV between coverages, with how well the hole heals. Of about 1,600 whose remaining atoms another calculation also reached, a fifth were over 10% lower with the rest in its lowest known form. RPBE's removal energies can be far below the others'. In one test each on Si, TiN and HfO₂, relaxing the slabs in RPBE at its own volume raised them by 1, 5 and 19% (up to 0.65 eV), which closed under a fifth of that difference. A second search, twice as hard and from another seed, ended over 0.05 eV a cell above or below the first in 3 of 78 plain overlayers, and in 33 of 76 rebuilt layers. Those 33 differed by a median 3% of the mean reaction energy (0.04 eV), and four by over 10%. On the same structures and one k-point, VASP differed from our DFT code by a mean 0.7% in both 173 reaction energies (0.01 eV) and 100 removal energies (0.03 eV). Lower structures can still have been missed. A rebuilt layer's shift of levels depends on the structure that its search ended in, which all the methods share. In 76 such layers a second search moved it by a mean 22% (0.24 eV) in r²SCAN+rVV10, and by up to 2 eV, with a change of sign. It moved 78 plain overlayers' shifts by a mean 4%, and seven of those by 0.05 to 0.5 eV.", "lowest_structure_in_r²SCAN+rVV10": "Back bonds broken in the cell: 2 (1 of them to the starting surface's bridging OH, NHₓ or F). Added atoms that lie beneath a neighbour, other than H on N, O or a halogen: 0. Still whole: 0 of the 2 HF. New bonds among the surface's own atoms: 2 Y–O.", "reaction_energies_eV (negative is downhill)": [{"reaction": "HF(g) → HF(surface, split or whole)", "mean_from_the_starting_surface": {"r²SCAN+rVV10": -2.43, "RPBE": -1.73, "rev-vdW-DF2": -2.18, "HSE06": -2.14}, "methods_on_its_sign": "they agree", "mean_from_1_to_2_in_the_cell": {"r²SCAN+rVV10": -2.42, "RPBE": -1.57, "rev-vdW-DF2": -2.14, "HSE06": -2.06}}], "taking_off_an_atom": {"about": "The energy to take one atom of the surface into the gas, alone or with ligands from within 5 Å. PET-MAD-S ranked up to 12 unlike atoms that have enough within that reach, mostly with only their own and the nearest others, and DFT relaxed what the easiest of those left behind. That had no further search, so each value is an upper bound on its reaction's energy in this cell. A lone atom was taken from a modified site. Bonds and moves are net changes, since a like atom can drop into the hole. Only these products were tried.", "from_this_surface": [{"leaves_as": "H₂O(g)", "its_unpaired_electrons_in_r²SCAN+rVV10": 0, "energy_eV": {"r²SCAN+rVV10": 1.96, "RPBE": 1.43, "rev-vdW-DF2": 1.78, "HSE06": 1.69}, "methods_on_the_sign": "they agree", "bonds_cut": {"Y–O": 2, "O–H": 1}, "its_ligands": "It had 1 of its 2 ligands, and took 1 from other atoms.", "atoms_tried": 12, "largest_move_of_the_rest_Å": 0.31, "with_the_rest_in_its_lowest_known_form": {"about": "Another calculation reached a lower structure of the remaining atoms, by taking H₂O off the surface with added HF (2 in the cell), in another structure of that surface. Getting there from this one may take several hops, which weren't calculated.", "energy_eV": {"r²SCAN+rVV10": 1.75, "RPBE": 0.83, "rev-vdW-DF2": 1.5, "HSE06": 1.39}}}]}, "the_modified_layer": {"about": "All in r²SCAN+rVV10, as means over each group. For the surface's own atoms, two numbers are the values before and after the modification. Bonds are judged by distance. A back bond joins two of the starting surface's atoms, other than H and terminal groups, and counts as broken once it's 25% longer or another atom has gone into it. ICOHP (more negative for a stronger covalent bond, and not a bond energy) and the bond order ICOBI come from our DFT code's own, still provisional projection, and compare only between bonds of the same elements. Bader's charges are left out where their basins are in doubt. Löwdin's depend on the projection, and show only trends. An H on an anion can lie near enough to Y to count as bonded to it, here and in the removals, which is only a contact.", "added_atoms": [{"atoms": "2 F, bonded to 3 Y", "height_over_those_Å": 1.13, "Bader_charge_e": -0.86, "Löwdin_charge_e": -0.55, "F–Y": {"length_Å": 2.454, "range_Å": [2.31, 2.56], "ICOHP_eV": -2.19, "ICOBI": 0.24}}, {"atoms": "2 H, bonded to 1 O", "height_over_those_Å": 0.93, "Bader_charge_e": 0.55, "Löwdin_charge_e": 0.39, "H–O": {"length_Å": 0.962, "ICOHP_eV": -9.36, "ICOBI": 0.83}}], "lowest_and_highest_added_atom_over_the_starting_top_Å": [-1.27, -0.27], "mean_distance_to_the_nearest_like_added_atom_Å": {"H": 7.32, "F": 7.44}, "the_surface's_atoms": [{"atoms": "2 O, bonded to 1 H of the added atoms", "rise_Å": 0.41, "Bader_charge_e": [-1.46, -1.35], "change_of_Löwdin_charge_e": -0.01, "back_bonds_an_atom": {"before": 3.0, "kept": 3.0}, "kept_back_bonds": {"to": "Y", "length_Å": [2.211, 2.467], "ICOHP_eV": [-4.42, -2.47], "ICOBI": [0.611, 0.305]}}, {"atoms": "6 Y, bonded to 1 F of the added atoms", "rise_Å": 0.02, "Bader_charge_e": [2.21, 2.25], "change_of_Löwdin_charge_e": 0.05, "back_bonds_an_atom": {"before": 5.8, "kept": 5.7, "broken": 0.2}, "kept_back_bonds": {"to": "O", "length_Å": [2.322, 2.341], "ICOHP_eV": [-3.46, -3.28], "ICOBI": [0.472, 0.439]}}], "broken_back_bonds_in_the_cell": 2}, "levels_eV": {"about": "The edges are the highest filled and lowest empty levels on the mesh, from the vacuum over the top face. The whole slab's are often states of its untreated back, so the upper half's take only levels with a third or more of their weight above about the starting slab's middle, and can jump by 1 eV or more as a level crosses that share. They are a thin slab's, which may be surface states, and aren't the bulk's ionisation energy or electron affinity.", "edges": {"r²SCAN+rVV10": {"before": {"whole_slab": [-5.11, -1.26], "upper_half": [-5.11, -1.26]}, "after": {"whole_slab": [-4.91, -1.14], "upper_half": [-5.07, -1.14]}}, "HSE06": {"before": {"whole_slab": [-5.78, -1.14], "upper_half": [-5.78, -1.14]}, "after": {"whole_slab": [-5.56, -1.02], "upper_half": [-5.73, -1.02]}}}, "rise_of_the_vacuum_level_over_the_held_atoms'_potential": {"r²SCAN+rVV10": -0.12, "RPBE": -0.1, "rev-vdW-DF2": -0.12, "HSE06": -0.12}}, "other_structures": {"others_that_r²SCAN+rVV10_relaxed_to_within_0.01_to_0.2_eV_a_cell": 6, "some_with_other_sites_or_bonds (which needn't be the next lowest)": [{"r²SCAN+rVV10_energy_above_this_one_eV_a_cell": 0.02, "added_atoms": "2 H bonded to 1 O; 1 F bonded to 3 Y; 1 F bonded to 4 Y, with at least one of those over 0.6 Å above it. Broken bonds of the surface's own: 0."}, {"r²SCAN+rVV10_energy_above_this_one_eV_a_cell": 0.24, "added_atoms": "2 F bonded to 4 Y, with at least one of those over 0.6 Å above it; 2 H bonded to 1 O. Broken bonds of the surface's own: 0."}, {"r²SCAN+rVV10_energy_above_this_one_eV_a_cell": 0.43, "added_atoms": "2 H bonded to 1 O; 1 F bonded to 1 Y; 1 F bonded to 3 Y. Broken bonds of the surface's own: 0."}]}, "structure": {"about": "Relaxed in r²SCAN+rVV10, in Cartesian Å, and without its 87 deepest atoms.", "cell": [[14.966, 0.0, 0.0], [-7.483, 12.961, 0.0], [0.0, 0.0, 30.0]], "added": ["H -1.81 5.16 12.38", "H -2.08 12.47 12.05", "F 11.39 2.05 11.52", "F -0.03 8.60 11.38"], "others": ["H -3.62 8.85 12.69", "H 1.87 5.34 12.66", "H 1.89 11.82 12.66", "H -0.33 2.02 12.48", "H -5.62 12.12 12.48", "H 4.31 8.51 12.12", "O -3.75 9.13 11.78", "O 1.95 5.19 11.71", "O 1.98 11.92 11.71", "O -0.07 2.03 11.56", "O -5.72 11.98 11.53", "O -1.81 5.27 11.43", "O 5.73 11.86 11.33", "O 4.00 8.54 11.21", "O -1.94 12.18 11.14", "O 7.28 8.68 11.11", "O 9.21 5.25 11.10", "O 3.81 1.92 11.08", "O 5.66 5.46 10.94", "O 7.37 2.18 10.90", "Y 3.91 12.88 10.63", "Y 9.25 9.69 10.59", "Y 1.89 3.06 10.57", "Y 7.59 6.57 10.56", "Y 5.47 3.28 10.53", "Y 9.46 3.12 10.48", "Y 3.65 6.28 10.38", "Y 7.71 0.03 10.38", "Y 7.37 12.91 10.36", "Y -1.93 9.78 10.26", "Y 11.14 6.23 10.25", "Y -0.12 6.46 10.23", "Y 5.72 9.95 10.23", "Y 1.92 9.63 10.23", "Y -4.00 12.90 10.15", "Y -1.78 3.18 10.07", "O 0.13 10.79 9.80", "O 1.80 7.42 9.80", "O -2.02 7.61 9.80", "O 11.30 4.11 9.71", "O 9.52 7.74 9.65", "O 9.65 0.88 9.62", "O 0.19 4.21 9.59", "O 3.65 10.98 9.59", "O 3.39 4.24 9.56", "O -3.98 10.66 9.56", "O 13.11 0.99 9.37", "O 1.64 1.09 9.36", "O 7.66 10.95 9.33", "O 7.38 6.33 8.40", "O 5.76 3.23 8.39"]}, "run_times": ["r²SCAN+rVV10 relaxation of the starting surface in our DFT code, with other functionals' single points (138 atoms): 993 s on 16 vCPUs (AMD EPYC).", "r²SCAN+rVV10 relaxations of a gas in our DFT code, with other functionals' single points, 2 runs (2 to 3 atoms): 800 to 1,851 s each on 8 vCPUs (AMD EPYC).", "r²SCAN+rVV10 relaxations with the treatment undone, in our DFT code (138 atoms): 223 s on 16 vCPUs (AMD EPYC 9755).", "HSE06 single points in our DFT code, from r²SCAN+rVV10's states (138 atoms): 5,564 s on 32 vCPUs (Intel Xeon).", "basin hopping on the learned potentials PET-MAD-XS and PET-MAD-S (1.6), 2 runs (142 atoms): 1,442 to 2,159 s each on 16 vCPUs (AMD EPYC).", "random changes to structures, with no calculation: 8 s on 4 vCPUs (Intel Xeon).", "relaxations with a learned potential, and not DFT, 3 runs (142 atoms): 2 to 24 s each on one shared H100.", "r²SCAN+rVV10 relaxations of a coverage's candidates in our DFT code, with other functionals' single points, 2 runs (142 atoms): 1,331 to 5,622 s each on 16 vCPUs (AMD EPYC, Intel Xeon 6975P-C).", "r²SCAN+rVV10 relaxations of the surfaces that products leave behind, in our DFT code, with other functionals' single points (139 atoms): 1,747 s on 16 vCPUs (AMD EPYC 9755).", "HSE06 single points in our DFT code, from r²SCAN+rVV10's states (142 atoms): 134 s on one H100."]}